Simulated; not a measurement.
{"property": "hyperfine couplings of a paramagnetic defect, as ESR and ENDOR would see them", "host": "β-Si₃N₄", "formula": "Si3N4", "defect": "Ge on a site of Si next to an interstitial O", "symbol": "Ge_Si–O_i", "charge": -1, "spin_S": "1/2", "method": "Every coupling is calculated by DFT, and not measured, in the plane-wave PAW program VASP 6.6.1 (a patched build), with the tensors as in Szász, Hornos, Marsman and Gali (Phys. Rev. B 88, 075202). Each is under its method's name: the screened hybrid HSE06; DD-PBE0, an unscreened hybrid with a share of 1/ε∞ = 0.248 of exact exchange (with ε∞ from r²SCAN in our DFT code); the meta-GGA r²SCAN; or the GGA PBEsol. With less exact exchange a trapped carrier tends to spread further. The cell has 168 sites, on r²SCAN's lattice from our DFT code, with the Γ point alone, a cutoff of 400 eV and the PAW files Ge_d_GW, N, O and Si_GW. The starting structure and the spin came from an earlier search over sites, shapes and spins, in r²SCAN and HSE06 in our DFT code. HSE06 relaxed it at that spin, aiming at forces under 0.05 eV/Å. Each method was then made self-consistent at that one structure and spin, from HSE06's orbitals. The contact term includes VASP's perturbative term for the core's polarisation at N and O, which VASP finds with a GGA's potential in every method. It leaves out the frozen core's polarisation at Ge and Si. The calculation is scalar-relativistic, with no spin–orbit coupling, and so has no g shift and no orbital term. It has no vibrations either. Nuclear spins, moments and abundances are from EasySpin's table, after Stone (IAEA INDC(NDS)-0658 and 0650).", "lab_check": "For nuclei other than transition-metal guests' own, the method passed its check against 73 measured couplings of 45 centres: HSE06's median error in a coupling's size was 7%, with 65 within 30%. DD-PBE0's was 7%, r²SCAN's 10% and PBEsol's 19%. HSE06's median error in 16 measured quadrupole couplings' sizes was 8%, and 58 of 71 centres had the point group of their source's model. Signs weren't checked, and many of the measured values were read from abstracts or from others' tables. Another 8 measured centres have no finished calculation.", "known_error": "In tests in HSE06 on a few centres, the largest coupling of the atom with the most spin changed by up to 7% in a cell twice as large (5 centres, in SiC, AlN, Si₃N₄ and HfO₂), by up to 3% with a higher cutoff and finer grids (9 centres), and by under 1% when relaxed further (10). In the first two of those tests, weaker couplings changed by up to 11% and 6%. All of those were at the Γ point. For five more centres in smaller cells of InGaZnO₄, In₂O₃ and ZnO, three of them at a mean-value point, the higher cutoff and finer grids changed none by over 4%. In narrower gaps the spin reaches further, and the errors are larger: for Se⁺ in Si, in PBEsol, 512 sites on a mesh changed the nearest Si's coupling by about 20%, and a weaker one by over a factor of two. Each PAW file was tested on a few small radicals or free ions, against all-electron X2C in PySCF in the same functional, with the coupling's operator by our own code. Each isotope below has VASP's error in a for the worst test with s-like spin, and for the worst with pure p or d spin, whose a comes from polarisation alone, where there was such a test. Those errors are percentages of the all-electron HSE06 value, and a positive one lies on the side away from zero. With p or d spin, much of r²SCAN's and PBEsol's difference from HSE06 in a is this error in the core's treatment, so b and the atoms' spins compare the functionals more fairly. The field gradients weren't tested in that way. Quadrupole couplings of B, Zn, Ga, Ge and In may be somewhat off. Searching 61 defects again, with three times the random moves, found a lower state at 7 of their 183 stable charges (4%).", "definitions": "Couplings are for H = S·A·I, with the state's whole spin S, and include the sign of the isotope's magnetic moment. The isotropic part a is the contact term. The axial part b is half of the dipolar principal value of largest size, so an axial tensor has a + 2b along its axis and a − b across it. At g = 2, 28.0 MHz splits a line by 1 mT. Vzz is the electric field gradient's principal value of largest size, and η is |Vxx − Vyy|/|Vzz|. In the methods other than HSE06, b and Vzz are from the principal values whose axes lie nearest to HSE06's. An atom's spin is the net spin, in electrons, of all the space that is nearer to it than to any other atom, so a vacancy's is shared among its neighbours. The parts by angular momentum are those within its PAW sphere, which misses much of a diffuse orbital and can take in some of a neighbour's. Places are in Å from the defect's middle. They and the axes are in the Cartesian frame of the primitive cell below. A small v is a vacancy.", "notes": ["In the search this charge was never the lowest, at any Fermi level in the gap, so it would be seen only out of equilibrium, as after light or irradiation."], "structure_in_HSE06": {"in_words": "One O lies between the sites, with 1 Si at 1.76 Å and 1 N at 2.17 Å. One Ge lies on a 4-fold site of Si, with 4 N at 1.82 to 1.83 Å. Those two atoms are 2.71 Å apart.", "atoms_as_element_x_y_z_spin": ["O 0.92 -0.72 -0.69 0.75", "Ge -0.92 0.72 0.69 0.00", "Si -0.44 -1.83 -0.77 -0.01", "N -1.18 -0.21 -0.86 0.20", "N 0.52 1.82 0.69 0.00", "N -2.36 1.83 0.72 0.00", "N -0.86 -0.29 2.21 0.00"]}, "spin_on_all_atoms_by_element": {"HSE06": {"Ge": 0.0, "N": 0.27, "O": 0.75, "Si": -0.01}, "DD-PBE0": {"Ge": 0.0, "N": 0.26, "O": 0.75, "Si": -0.01}, "r²SCAN": {"Ge": 0.0, "N": 0.29, "O": 0.72, "Si": -0.01}, "PBEsol": {"Ge": 0.0, "N": 0.34, "O": 0.66, "Si": 0.0}}, "isotopes": {"¹⁷O": {"I": "5/2", "γ/2π_MHz/T": -5.774, "Q_barn": -0.0256, "natural_abundance_percent": 0.038, "tests_on_radicals": {"with s-like spin": {"all_electron_a_in_HSE06_MHz": -275, "VASP's_error_percent": {"HSE06": 3, "r²SCAN": 15, "PBEsol": 6}}, "with pure p spin": {"all_electron_a_in_HSE06_MHz": -58.8, "VASP's_error_percent": {"HSE06": 5, "r²SCAN": 69, "PBEsol": 19}}, "VASP's_error_in_b_in_HSE06_percent": 2}}, "⁷³Ge": {"I": "9/2", "γ/2π_MHz/T": -1.49, "Q_barn": -0.19, "natural_abundance_percent": 7.73, "tests_on_radicals": {"with s-like spin": {"all_electron_a_in_HSE06_MHz": -209, "VASP's_error_percent": {"HSE06": -3, "r²SCAN": -4, "PBEsol": 0}}, "with pure p spin": {"all_electron_a_in_HSE06_MHz": -60.2, "VASP's_error_percent": {"HSE06": -12, "r²SCAN": -18, "PBEsol": 1}}, "VASP's_error_in_b_in_HSE06_percent": -1}}, "¹⁴N": {"I": "1", "γ/2π_MHz/T": 3.078, "Q_barn": 0.02044, "natural_abundance_percent": 99.632, "tests_on_radicals": {"with s-like spin": {"all_electron_a_in_HSE06_MHz": 127, "VASP's_error_percent": {"HSE06": 2, "r²SCAN": 13, "PBEsol": 5}}, "with pure p spin": {"all_electron_a_in_HSE06_MHz": 26.2, "VASP's_error_percent": {"HSE06": 6, "r²SCAN": 67, "PBEsol": 22}}, "VASP's_error_in_b_in_HSE06_percent": 3}}, "²⁹Si": {"I": "1/2", "γ/2π_MHz/T": -8.465, "natural_abundance_percent": 4.6832, "tests_on_radicals": {"with s-like spin": {"all_electron_a_in_HSE06_MHz": -416, "VASP's_error_percent": {"HSE06": 1, "r²SCAN": -5, "PBEsol": 2}}, "with pure p spin": {"all_electron_a_in_HSE06_MHz": -145, "VASP's_error_percent": {"HSE06": 3, "r²SCAN": -15, "PBEsol": 8}}, "VASP's_error_in_b_in_HSE06_percent": -1}}}, "about_the_shells": "No symmetry was imposed on the runs. The approximate point group has those of the crystal's operations that keep the nearby atoms within 0.07 Å (0.2 Å in a flexible network, if its bonds match), and the main spins and their couplings within 15%, in HSE06 or on a mesh if one was run. Spins and tensors are averaged over it, since the supercell and its k-point often have less symmetry than the defect. Where they split like nuclei by more than that, the group found is too low. A shell is the nuclei of one element that lie about as far from the defect's middle and whose principal values match within about 5% of the largest, by symmetry or by chance. Its values are their mean, and its place, neighbours and axis are those of one of them. Only the defect's own atoms, those with the most spin and the most strongly coupled are given, and none that lies nearly as close to the defect's image in the next cell. The values are for one frozen structure, whose spin can be gathered on fewer atoms than ESR finds. A real centre that hops or tunnels between like distortions shows their average, and one on another of the host's sites may differ.", "approximate_point_group": "C1", "shells": [{"nucleus": "¹⁷O", "count": 1, "role": "the defect's own and the one with the most spin in HSE06", "place_Å": "0.92 -0.72 -0.69", "neighbours": "1 Si at 1.76 Å", "spin_on_each_atom": {"HSE06": 0.752, "DD-PBE0": 0.753, "r²SCAN": 0.722, "PBEsol": 0.657}, "spin_in_its_sphere_in_HSE06": {"s": 0.011, "p": 0.635}, "isotropic_a_MHz": {"HSE06": -42.9, "DD-PBE0": -42.2, "r²SCAN": -88.0, "PBEsol": -26.8}, "core's_part_of_a_in_HSE06_MHz": 103, "axial_b_MHz": {"HSE06": -119, "DD-PBE0": -120, "r²SCAN": -116, "PBEsol": -103}, "principal_values_in_HSE06_MHz": [-282, 77.0, 75.8], "axis_of_b_in_HSE06": "0.80 -0.59 0.11", "quadrupole_coupling_eQVzz/h_MHz": {"HSE06": -12.0, "DD-PBE0": -12.1, "r²SCAN": -11.3, "PBEsol": -9.82}, "η_in_HSE06": 0.47}, {"nucleus": "⁷³Ge", "count": 1, "role": "the defect's own", "place_Å": "-0.92 0.72 0.69", "from_the_nearest_atom_with_the_most_spin_Å": 2.71, "neighbours": "4 N at 1.82 to 1.83 Å", "spin_on_each_atom": {"HSE06": -0.004, "DD-PBE0": -0.004, "r²SCAN": -0.004, "PBEsol": -0.002}, "spin_in_its_sphere_in_HSE06": {"p": -0.002}, "isotropic_a_MHz": {"HSE06": 0.22, "DD-PBE0": 0.2, "r²SCAN": 0.2, "PBEsol": 0.11}, "axial_b_MHz": {"HSE06": -0.16, "DD-PBE0": -0.16, "r²SCAN": -0.18, "PBEsol": -0.22}, "principal_values_in_HSE06_MHz": [0.52, 0.22, -0.1], "quadrupole_coupling_eQVzz/h_MHz": {"HSE06": 11.0, "DD-PBE0": 11.0, "r²SCAN": 10.4, "PBEsol": 10.3}, "η_in_HSE06": 0.49}, {"nucleus": "¹⁴N", "count": 1, "place_Å": "-1.18 -0.21 -0.86", "from_the_nearest_atom_with_the_most_spin_Å": 2.17, "neighbours": "2 Si at 1.71 to 1.78 Å and 1 Ge at 1.82 Å", "spin_on_each_atom": {"HSE06": 0.201, "DD-PBE0": 0.2, "r²SCAN": 0.217, "PBEsol": 0.24}, "spin_in_its_sphere_in_HSE06": {"s": 0.006, "p": 0.148}, "isotropic_a_MHz": {"HSE06": 8.84, "DD-PBE0": 8.77, "r²SCAN": 13.8, "PBEsol": 6.16}, "core's_part_of_a_in_HSE06_MHz": -12.0, "axial_b_MHz": {"HSE06": 12.0, "DD-PBE0": 11.9, "r²SCAN": 12.9, "PBEsol": 13.4}, "principal_values_in_HSE06_MHz": [32.8, -3.22, -3.01], "axis_of_b_in_HSE06": "0.99 -0.14 0.06", "quadrupole_coupling_eQVzz/h_MHz": {"HSE06": 1.6, "DD-PBE0": 1.61, "r²SCAN": 1.56, "PBEsol": 1.35}, "η_in_HSE06": 0.95}, {"nucleus": "²⁹Si", "count": 1, "place_Å": "-0.44 -1.83 -0.76", "from_the_nearest_atom_with_the_most_spin_Å": 1.76, "neighbours": "1 O at 1.76 Å and 4 N at 1.77 to 1.90 Å", "spin_on_each_atom": {"HSE06": -0.011, "DD-PBE0": -0.011, "r²SCAN": -0.011, "PBEsol": -0.008}, "spin_in_its_sphere_in_HSE06": {"s": -0.003, "p": -0.007, "d": -0.001}, "isotropic_a_MHz": {"HSE06": 29.1, "DD-PBE0": 29.1, "r²SCAN": 26.4, "PBEsol": 23.5}, "axial_b_MHz": {"HSE06": -0.56, "DD-PBE0": -0.57, "r²SCAN": -0.49, "PBEsol": -0.45}, "principal_values_in_HSE06_MHz": [29.9, 29.5, 28.0], "axis_of_b_in_HSE06": "0.98 0.14 0.16"}, {"nucleus": "¹⁴N", "count": 1, "place_Å": "2.54 -2.67 -0.76", "from_the_nearest_atom_with_the_most_spin_Å": 2.54, "neighbours": "3 Si at 1.74 to 1.75 Å", "spin_on_each_atom": {"HSE06": 0.052, "DD-PBE0": 0.052, "r²SCAN": 0.058, "PBEsol": 0.067}, "spin_in_its_sphere_in_HSE06": {"s": 0.002, "p": 0.037}, "isotropic_a_MHz": {"HSE06": 5.23, "DD-PBE0": 5.21, "r²SCAN": 6.63, "PBEsol": 4.23}, "core's_part_of_a_in_HSE06_MHz": -2.97, "axial_b_MHz": {"HSE06": 3.2, "DD-PBE0": 3.19, "r²SCAN": 3.56, "PBEsol": 3.77}, "principal_values_in_HSE06_MHz": [11.6, 2.04, 2.02], "axis_of_b_in_HSE06": "-0.57 0.82 0.04", "quadrupole_coupling_eQVzz/h_MHz": {"HSE06": -2.4, "DD-PBE0": -2.41, "r²SCAN": -2.33, "PBEsol": -2.11}, "η_in_HSE06": 0.11}, {"nucleus": "²⁹Si", "count": 1, "place_Å": "-0.94 0.74 -2.26", "from_the_nearest_atom_with_the_most_spin_Å": 2.84, "neighbours": "4 N at 1.71 to 1.74 Å", "spin_on_each_atom": {"HSE06": -0.001, "DD-PBE0": -0.001, "r²SCAN": 0.0, "PBEsol": 0.002}, "spin_in_its_sphere_in_HSE06": {"p": -0.001, "d": 0.001}, "isotropic_a_MHz": {"HSE06": 2.5, "DD-PBE0": 2.45, "r²SCAN": 3.16, "PBEsol": 2.03}, "axial_b_MHz": {"HSE06": -0.86, "DD-PBE0": -0.86, "r²SCAN": -0.9, "PBEsol": -0.98}, "principal_values_in_HSE06_MHz": [3.44, 3.27, 0.77], "axis_of_b_in_HSE06": "0.71 -0.29 0.64"}, {"nucleus": "¹⁴N", "count": 1, "place_Å": "-3.71 -0.63 -2.23", "from_the_nearest_atom_with_the_most_spin_Å": 4.88, "neighbours": "3 Si at 1.73 to 1.75 Å", "spin_on_each_atom": {"HSE06": 0.007, "DD-PBE0": 0.007, "r²SCAN": 0.009, "PBEsol": 0.013}, "spin_in_its_sphere_in_HSE06": {"p": 0.005}, "isotropic_a_MHz": {"HSE06": 1.13, "DD-PBE0": 1.12, "r²SCAN": 1.51, "PBEsol": 1.35}, "core's_part_of_a_in_HSE06_MHz": -0.36, "axial_b_MHz": {"HSE06": 0.46, "DD-PBE0": 0.46, "r²SCAN": 0.57, "PBEsol": 0.71}, "principal_values_in_HSE06_MHz": [2.04, 0.68, 0.66], "axis_of_b_in_HSE06": "0.91 0.14 0.39", "quadrupole_coupling_eQVzz/h_MHz": {"HSE06": -2.5, "DD-PBE0": -2.5, "r²SCAN": -2.42, "PBEsol": -2.29}, "η_in_HSE06": 0.05}, {"nucleus": "²⁹Si", "count": 1, "place_Å": "1.73 -3.14 -2.23", "from_the_nearest_atom_with_the_most_spin_Å": 2.98, "neighbours": "4 N at 1.72 to 1.75 Å", "spin_on_each_atom": {"HSE06": 0.0, "DD-PBE0": 0.0, "r²SCAN": 0.0, "PBEsol": 0.001}, "isotropic_a_MHz": {"HSE06": 1.32, "DD-PBE0": 1.3, "r²SCAN": 1.58, "PBEsol": 1.59}, "axial_b_MHz": {"HSE06": -0.59, "DD-PBE0": -0.59, "r²SCAN": -0.59, "PBEsol": -0.58}, "principal_values_in_HSE06_MHz": [1.92, 1.89, 0.14], "axis_of_b_in_HSE06": "-0.30 0.78 0.55"}], "agreement_between_methods": {"about": "Each is against HSE06. The overlap is 1 − Σ|s − s′|/Σ(|s| + |s′|) over all atoms, and is 1 where their spins are the same. The counts and the mean are over the shells above that have a principal value of 5 MHz or more in HSE06, and the mean is of the changes' sizes, in the principal value whose axis lies nearest to that of HSE06's largest. DD-PBE0 has nearly HSE06's share of exact exchange in this host, so their agreement is little test.", "DD-PBE0": {"overlap_of_the_atoms'_spins": 1.0, "shells_with_the_same_sign_of_a": "4 of 4", "same_strongest_shell": true, "mean_change_in_the_largest_principal_value_percent": 0}, "r²SCAN": {"overlap_of_the_atoms'_spins": 0.97, "shells_with_the_same_sign_of_a": "4 of 4", "same_strongest_shell": true, "mean_change_in_the_largest_principal_value_percent": 16}, "PBEsol": {"overlap_of_the_atoms'_spins": 0.91, "shells_with_the_same_sign_of_a": "4 of 4", "same_strongest_shell": true, "mean_change_in_the_largest_principal_value_percent": 9}}, "host_crystal": {"space_group": "P6_3/m", "primitive_cell_Å": ["0.0000 0.0000 -2.9061", "3.8027 -6.5865 0.0000", "-7.6055 0.0000 0.0000"], "supercell_matrix": [[0, 2, 1], [0, 1, -1], [-4, -1, 0]], "nearest_image_Å": 13.2}, "run_times": ["a rough start in PBEsol or PBEsol+U, an HSE06 relaxation, and the couplings in HSE06 and then in the three other methods, in VASP (169 atoms): 2,858 s on 16 vCPUs (AMD EPYC)."]}